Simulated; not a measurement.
{"formula": "Pb5Zr3Ti2O15", "space_group": "R3m", "property": "dielectric response", "method": {"name": "r²SCAN perturbation theory, at 0 K", "program": "dft", "known_error": "In our tests of r²SCAN on salts of Pb or Bi, without spin–orbit coupling, no electronic permittivity under 10 was compared with a measurement."}, "notes": ["r²SCAN can greatly overstate the polar distortion of a salt of Pb or Bi, and the frequencies and the static permittivity may then be well off.", "The indices and the reflectance, at normal incidence, hold well below the gap and above the vibrations, and the polarisability is by Clausius and Mossotti's relation. A single permittivity is a mean over directions, and the single index and the reflectance follow from the mean electronic permittivity. The principal indices are listed lowest first, and the birefringence is their spread.", "Tensors have x along a and y in the plane of a and b, and a Born tensor is that of the atom at its site's listed position, with a row for each direction of the field. An element's sites are numbered in the structure's order.", "The listed frequencies are harmonic, at Γ and transverse, with each degenerate set given once, and a negative one is imaginary. Stability away from Γ wasn't calculated.", "The remaining notes are on the crystal's structure and ground state.", "In a wide-gap oxide of Ti, V, Nb, Ta, Mo or W, the gap in r²SCAN is typically 0 to 15% below the measured edge of absorption, by our tests.", "With spin–orbit coupling a gap in r²SCAN is usually too narrow, so it needn't be nearer the real one than the gap without."], "values": {"static_permittivity": null, "electronic_permittivity": 5.93, "ionic_permittivity": null, "refractive_index": 2.44, "principal_refractive_indices": [2.368, 2.468, 2.468], "birefringence": 0.1, "reflectance_below_the_gap": 0.175, "electronic_polarisability_Å3_per_formula_unit": 51.3, "static_permittivity_tensor": null, "electronic_permittivity_tensor": [[6.09, 0, 0], [0, 6.09, 0], [0, 0, 5.61]], "born_charges_e": [{"site": "Pb1", "mean": 3.34, "tensor": [[3.34, 0, 0], [0, 3.34, 0], [0, 0, 3.32]]}, {"site": "Pb2", "mean": 3.53, "tensor": [[3.42, 0, 0], [0, 3.42, 0], [0, 0, 3.76]]}, {"site": "Pb3", "mean": 3.44, "tensor": [[3.69, 0, 0], [0, 3.69, 0], [0, 0, 2.94]]}, {"site": "Pb4", "mean": 3.43, "tensor": [[3.36, 0, 0], [0, 3.36, 0], [0, 0, 3.56]]}, {"site": "Pb5", "mean": 3.65, "tensor": [[3.82, 0, 0], [0, 3.82, 0], [0, 0, 3.3]]}, {"site": "Zr1", "mean": 5.86, "tensor": [[5.85, 0, 0], [0, 5.85, 0], [0, 0, 5.87]]}, {"site": "Zr2", "mean": 5.82, "tensor": [[5.91, 0, 0], [0, 5.91, 0], [0, 0, 5.63]]}, {"site": "Zr3", "mean": 6.04, "tensor": [[6.29, 0, 0], [0, 6.29, 0], [0, 0, 5.54]]}, {"site": "Ti1", "mean": 5.76, "tensor": [[6.27, 0, 0], [0, 6.27, 0], [0, 0, 4.74]]}, {"site": "Ti2", "mean": 5.85, "tensor": [[6.46, 0, 0], [0, 6.46, 0], [0, 0, 4.63]]}, {"site": "O1", "mean": -3.16, "tensor": [[-4.01, 1.13, -0.95], [1.13, -2.71, 0.55], [-0.83, 0.48, -2.78]]}, {"site": "O2", "mean": -3.15, "tensor": [[-4.09, 1.16, -0.83], [1.16, -2.75, 0.48], [-0.74, 0.43, -2.61]]}, {"site": "O3", "mean": -3.11, "tensor": [[-3.63, 0.86, -0.8], [0.86, -2.63, 0.46], [-0.81, 0.47, -3.08]]}, {"site": "O4", "mean": -3.08, "tensor": [[-3.56, 0.85, -0.74], [0.85, -2.57, 0.43], [-0.79, 0.46, -3.1]]}, {"site": "O5", "mean": -3.07, "tensor": [[-3.69, 0.91, -0.67], [0.91, -2.64, 0.39], [-0.68, 0.39, -2.87]]}], "infrared_active_frequencies_cm-1": [-33, 30, 42, 49, 73, 82, 85, 88, 95, 135, 137, 139, 148, 165, 191, 205, 205, 228, 240, 265, 268, 280, 291, 296, 312, 315, 318, 335, 360, 404, 411, 453, 466, 477, 514, 524, 552, 555, 579, 720, 736, 785, 820], "permittivity_that_each_adds": null, "other_optical_frequencies_cm-1": [34, 66, 143, 170, 222], "highest_polar_longitudinal_frequency_cm-1": 820}, "measured": ["Measured on PbZr0.6Ti0.4O3 (alloy, R3m): refractive index 2.45 (film, at 800 nm, ellipsometry)."], "structure": {"cell": {"a": 5.77, "c": 35.955}, "sites": [["Pb", "3a", 0, 0, 0], ["Pb", "3a", 0, 0, 0.1932], ["Pb", "3a", 0, 0, 0.3977], ["Pb", "3a", 0, 0, 0.5971], ["Pb", "3a", 0, 0, 0.7919], ["Zr", "3a", 0, 0, 0.2868], ["Zr", "3a", 0, 0, 0.6895], ["Zr", "3a", 0, 0, 0.8849], ["Ti", "3a", 0, 0, 0.0899], ["Ti", "3a", 0, 0, 0.487], ["O", "9b", 0.1657, 0.8343, 0.511], ["O", "9b", 0.1689, 0.8311, 0.1141], ["O", "9b", 0.1742, 0.8258, 0.9124], ["O", "9b", 0.1749, 0.8251, 0.315], ["O", "9b", 0.177, 0.823, 0.7174]], "relaxed_in": "r²SCAN", "starting_structure": "a calculated one from the Materials Project"}, "ground_state": {"method": "r²SCAN", "program": "dft", "energy_above_hull_meV_per_atom": 38, "magnetic_order": "none"}, "notes_on_the_results": {"notes": ["The static permittivity is too unsure to count as a result. A vibration at Γ is imaginary, at 33i cm⁻¹, so in r²SCAN the crystal would distort, unless zero-point motion or heat holds it. The ions' response holds only at a minimum. Moving the atoms along the vibration at 33i cm⁻¹ would lower the space group to Cm, or further, depending on how its components are combined. From the electrons and the real vibrations alone, the static permittivity would be 103 in the plane of a and b and 26.9 along c, with a mean of 77.6. That leaves out a polar vibration that came out imaginary or at zero, so a real crystal's value may be far higher for a field along that vibration's dipole.", "The lowest optical vibration's kinetic energy is 80% Pb and 15% O, and the highest one's 98% O.", "By site, the lowest vibration's kinetic energy is 63% Pb5.", "The remaining notes are on the crystal's structure and ground state.", "Another structure of this formula, one from the Materials Project in space group Cm, lies 7 meV per atom below the crystal."]}, "run_times": {"this_property": ["r²SCAN DFPT Γ-point phonons, permittivity and Born charges with their ground state (25 atoms, 32 k-points, further k-points of its own for the field's response): 1.7 min on 16 vCPUs (AMD EPYC).", "r²SCAN DFPT Γ-point phonons with their ground state (25 atoms, 100 k-points): 91 s on 16 vCPUs (AMD EPYC).", "Together these used 51 vCPU-minutes."]}}